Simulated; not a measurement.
{"formula": "Na2Sr7Al6F34", "space_group": "C2/m", "property": "relaxed structure and formation energy", "method": {"name": "r²SCAN", "program": "dft", "known_error": "On oxides and halides in our tests, it missed measured formation enthalpies by 0.07 eV per atom and volumes by 1% on average. Its competing phases and elements may have used any of our builds. Put on one zero, their energies agreed within 0.13 meV per atom in nine of ten, but about one magnetic run in fifty ended in another state."}, "notes": ["A learned potential took the relaxation's first steps, and DFT finished it. No distortion of lower symmetry was looked for, except any that an order of spins or orbitals brings, so the crystal may be unstable against one.", "The hull is built from a list of measured and predicted phases of these elements, in the same method. Most of those were relaxed by a learned potential and then loosely by DFT, which in a few left the potential's cell as it was.", "A label such as Na1 counts that element's sites, in the structure's order.", "The formation energy is relative to bcc Na, fcc Sr (ferromagnetic in r²SCAN, unlike the real metal; the moments lower that metal by about 8 meV per Sr atom), fcc Al and F₂ molecules.", "Our list of phases has no other structure of this formula, so none was compared.", "The gap of a halide in r²SCAN is typically 25 to 35% too narrow, by our tests."], "values": {"formation_energy_eV_per_atom": -3.993, "energy_above_hull_meV_per_atom": 0, "cohesive_energy_eV_per_atom": 5.34, "band_gap_eV": 8.15, "gap_is_direct": false, "least_direct_gap_eV": 8.16, "density_g_per_cm3": 3.96, "volume_Å3_per_atom": 12.56, "magnetic_order": "none", "dimensions_of_bonding": 3, "is_polar": false, "nearest_neighbours_Å": {"Al–F": 1.78, "Na–F": 2.16, "Sr–F": 2.41}, "neighbours": {"Na1": "6 F (2 at 2.16 and 4 at 2.38 Å)", "Na2": "6 F (2 at 2.19 and 4 at 2.24 Å) [NaF₆ octahedron, angles 80 to 100°]", "Sr1": "10 F (6 at 2.55 and 4 at 2.79 Å)", "Sr2": "12 F at 2.56 to 3.15 Å [SrF₁₂ anticuboctahedron; 2 more F at 3.59 Å]", "Sr3": "9 F at 2.41 to 2.87 Å [2 more F at 3.23 to 3.32 Å]", "Al1 and Al2": "6 F at 1.78 to 1.84 Å [AlF₆ octahedron, angles 87 to 95°]", "F1": "2 Na at 2.16 and 2.19 Å (113° apart) and 2 Sr at 2.41 Å", "F2": "1 Al at 1.82 Å and 3 Sr (1 at 2.57 and 2 at 2.87 Å)", "F3 and F4": "1 Al at 1.78 to 1.79 Å and 2 Sr (1 at 2.46 to 2.55 and 1 at 2.79 to 3.11 Å)", "F5": "1 Al at 1.79 Å, 1 Na at 2.24 Å and 2 Sr at 2.57 and 3.15 Å", "F6": "2 Al at 1.80 and 1.83 Å (143° apart)", "F7": "1 Al at 1.82 Å, 1 Na at 2.38 Å and 2 Sr at 2.51 and 2.61 Å", "F8 and F10": "1 Al at 1.81 to 1.84 Å and 3 Sr at 2.52 to 2.84 Å", "F9": "1 Al at 1.79 Å and 2 Sr at 2.51 and 2.64 Å"}, "shortest_distances_of_other_pairs_Å": {"Sr–Al": 3.44, "Al–Al": 3.44, "Na–Sr": 3.59, "Na–Na": 3.62, "Na–Al": 3.74}, "lowest_mixture_of_other_formulas": [{"formula": "SrAlF5", "space_group": "P2_1/c", "share_of_atoms": 0.476, "formation_energy_eV_per_atom": -4.056, "structure_is_from": "the Materials Project"}, {"formula": "NaSrAlF6", "space_group": "Pna2_1", "share_of_atoms": 0.367, "formation_energy_eV_per_atom": -3.84, "structure_is_from": "the Materials Project"}, {"formula": "Sr5Al2F16", "space_group": "Ccce", "share_of_atoms": 0.157, "formation_energy_eV_per_atom": -4.128, "structure_is_from": "the Materials Project"}], "energy_above_that_mixture_meV_per_atom": -4}, "measured": ["Measured at an unlisted temperature: a = 16.072 Å, b = 10.822 Å, c = 7.258 Å and β = 101.23° (Hemon-Ribaud et al., Journal of Fluorine Chemistry, 1994; COD 1000398). The relaxed volume is 0.6% smaller. In the measured cell, the relaxed fractional coordinates put every atom within 0.03 Å of its measured place.", "Measured: volume 12.63 Å³/atom (diffraction)."], "structure": {"cell": {"a": 16.051, "b": 10.803, "c": 7.238, "beta": 101.16}, "sites": [["Na", "2a", 0, 0, 0], ["Na", "2c", 0, 0, 0.5], ["Sr", "2b", 0, 0.5, 0], ["Sr", "4i", 0.2387, 0, 0.8744], ["Sr", "8j", 0.1452, 0.1993, 0.302], ["Al", "4i", 0.3304, 0, 0.4552], ["Al", "8j", 0.1102, 0.2572, 0.7994], ["F", "4i", 0.0767, 0, 0.2807], ["F", "4i", 0.254, 0, 0.2346], ["F", "4i", 0.3966, 0, 0.6847], ["F", "8j", 0, 0.2804, 0.797], ["F", "8j", 0.0944, 0.1486, 0.6092], ["F", "8j", 0.1062, 0.3826, 0.6278], ["F", "8j", 0.1157, 0.1297, 0.9647], ["F", "8j", 0.1311, 0.3678, 0.9954], ["F", "8j", 0.2221, 0.2404, 0.8122], ["F", "8j", 0.2326, 0.383, 0.4583]], "relaxed_in": "r²SCAN", "before_relaxation": {"source": "a measured one from the Crystallography Open Database", "space_group": "C2/m", "cell": {"a": 16.072, "b": 10.822, "c": 7.258, "beta": 101.23}, "sites": [["Na", "2a", 0, 0, 0], ["Na", "2c", 0, 0, 0.5], ["Sr", "2b", 0, 0.5, 0], ["Sr", "4i", 0.239, 0, 0.8772], ["Sr", "8j", 0.1454, 0.1989, 0.3027], ["Al", "4i", 0.3312, 0, 0.4559], ["Al", "8j", 0.1101, 0.2572, 0.7991], ["F", "4i", 0.0765, 0, 0.2812], ["F", "4i", 0.2538, 0, 0.2378], ["F", "4i", 0.398, 0, 0.6833], ["F", "8j", 0.0002, 0.279, 0.7955], ["F", "8j", 0.0948, 0.1487, 0.6101], ["F", "8j", 0.1066, 0.3829, 0.6292], ["F", "8j", 0.1164, 0.1306, 0.9646], ["F", "8j", 0.1305, 0.3677, 0.9943], ["F", "8j", 0.2217, 0.2409, 0.8117], ["F", "8j", 0.2312, 0.3835, 0.457]]}}, "notes_on_the_results": {"notes": ["Through its 6 F, each Na shares edges with 6 Sr, and corners with 2 Na (Na–F–Na 113°) and 4 Al. Through its 10 F, Sr1 shares faces with 2 Sr, edges with 4 Sr and 4 Al, and corners with 2 Al. Through its 12 F, Sr2 shares faces with 3 Sr and 3 Al, edges with 2 Na and 4 Sr, and corners with 3 Al. Through its 9 F, Sr3 shares a face with 1 Sr, edges with 2 Na, 5 Sr and 2 Al, and corners with 4 Al. Through its 6 F, Al1 shares a face with 1 Sr, edges with 2 Sr, and corners with 4 Sr and 2 Al (Al–F–Al 143°). Through its 6 F, Al2 shares a face with 1 Sr, edges with 2 Sr, and corners with 2 Na, 4 Sr and 1 Al (Al–F–Al 143°).", "The relaxed crystal is itself among the listed phases, one from the Materials Project, and the Materials Project or the COD lists a sample in its space group.", "No moments survive from a start with parallel spins.", "The band gap is indirect, from the zone-boundary point k = (1, 0, 0) to Γ. The least direct gap lies at Γ. Here k is in the reciprocal axes of the conventional cell."]}, "run_times": {"relaxation_and_ground_state": ["The learned potential PET-MAD, first guess at the structure, which DFT may not use (49 atoms): 13 s on 4 vCPUs (AMD EPYC).", "r²SCAN single point, 2 runs (49 atoms): 16 s (18 k-points, spin-polarised) and 23 s (64 k-points) on 16 vCPUs (AMD EPYC).", "r²SCAN relaxation (49 atoms, 18 k-points, 4 steps): 14 s on 16 vCPUs (AMD EPYC).", "r²SCAN single point with band energies, 2 runs (49 atoms, 18 k-points): 17 s (bands at 20 k-points) and 33 s (bands at 68 k-points) on 16 vCPUs (AMD EPYC).", "Together these used 28 vCPU-minutes."]}}